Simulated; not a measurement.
{"formula": "Mn3CoAsP3", "space_group": "Pm", "property": "Bader charges", "method": {"name": "r²SCAN, with Bader's analysis of the density", "program": "our DFT code", "known_error": "In our tests on over 100 crystals, our DFT code's and VASP's mean charges of an element differed by 0.01 e in the median, and by about 0.3 e at most, in perchlorates, where our DFT code's match a calculation with all the electrons."}, "notes": ["Sites are numbered by element in the order of the structure's list, and are given only where an element's atoms differ by 0.05 e or more.", "A Bader charge is not an oxidation state: in a salt it's usually smaller, and in an alloy it also counts how the atoms share the space.", "Our own script averages the atoms' charges, and gives any maximum of the density on a bond between two like atoms of a non-metal or metalloid to those atoms.", "Electrons between the atoms, as in an electride, count as an atom's unless the density has a maximum there.", "The remaining notes are on the crystal's structure and ground state.", "r²SCAN puts the magnetic metals Cr, Fe and Co too low in energy beside many of their compounds, so one that has been made can seem unstable, most of all where that element is among its competing phases.", "r²SCAN can give a metal moments that are too large, or that the real one lacks, and can choose the wrong order."], "values": {"mean_charges_e": {"Mn": 0.73, "Co": 0.2, "As": -0.43, "P": -0.65}, "charges_of_unlike_sites_e": {"Mn1": 0.75, "Mn2": 0.74, "Mn3": 0.7, "P1": -0.57, "P2": -0.7, "P3": -0.69}, "mean_basin_volumes_Å3": {"Mn": 9.7, "Co": 10.2, "As": 16.5, "P": 15.5}}, "structure": {"cell": {"a": 5.264, "b": 3.31, "c": 5.876, "beta": 90.6}, "sites": [["Mn", "1a", 0, 0, 0], ["Mn", "1a", 0.4825, 0, 0.9097], ["Mn", "1b", 0.0007, 0.5, 0.3831], ["Co", "1b", 0.4853, 0.5, 0.4899], ["As", "1a", 0.7917, 0, 0.6165], ["P", "1a", 0.3059, 0, 0.2822], ["P", "1b", 0.1934, 0.5, 0.7686], ["P", "1b", 0.6857, 0.5, 0.1311]], "relaxed_in": "r²SCAN", "starting_structure": "a calculated one, made by putting other elements into a structure from the Materials Project or the Crystallography Open Database and relaxing it with the learned potential PET-OMat"}, "ground_state": {"method": "r²SCAN", "program": "our DFT code", "energy_above_hull_meV_per_atom": 76, "magnetic_order": "antiferromagnetic"}, "run_times": {"this_property": ["Our DFT code, r²SCAN single point with Bader charges (16 atoms, 440 k-points, spin-polarised): 44 s on 16 vCPUs (AMD EPYC)."]}}